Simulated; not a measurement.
{"formula": "CH8BN", "space_group": "Pnma", "property": "refractive index and optical absorption", "method": {"name": "r²SCAN+rVV10 by independent particles, moved to HSE06's gap, without excitons, local fields, phonons or spin–orbit coupling", "program": "dft", "known_error": "In our tests on three crystals of molecules or rare-gas atoms the refractive index was 6 to 9% too high, partly because their relaxed cells are denser than the measured ones."}, "notes": ["The onsets rest on HSE06's gap, which is too narrow in such crystals, and leave out excitons, which lower a real edge and so take back much of that error, or reverse it. In our two tests, that gap lay 0.3 and 0.4 eV above the measured edge of absorption.", "The remaining notes are on the crystal's structure and ground state.", "In a crystal of molecules, the gap in r²SCAN+rVV10 was typically 35 to 45% narrower than by G₀W₀ in our tests."], "values": {"refractive_index_at_long_wavelengths": 1.54, "electronic_permittivity": 2.37, "refractive_index_at_589_nm": 1.55, "refractive_index_at_589_nm_by_polarisation": {"along a": 1.56, "along b": 1.57, "along c": 1.53}, "birefringence_at_long_wavelengths": 0.036, "birefringence_at_589_nm": 0.039, "abbe_number": 62, "onset_of_direct_absorption_at_1_per_μm_eV": 7.84, "onset_above_band_gap_eV": 0.13, "onset_of_direct_absorption_at_10_per_μm_eV": 8.5, "direct_absorption_at_589_nm_per_μm": 0, "efficiency_of_an_ideal_solar_cell_0.5_μm_thick_by_direct_absorption_percent": 0.0}, "structure": {"cell": {"a": 11.057, "b": 6.29, "c": 4.815}, "sites": [["C", "4c", 0.2107, 0.25, 0.1601], ["H", "4c", 0.2354, 0.25, 0.3792], ["H", "4c", 0.4232, 0.25, 0.6882], ["H", "8d", 0.043, 0.1203, 0.2282], ["H", "8d", 0.0749, 0.092, 0.7023], ["H", "8d", 0.2473, 0.1093, 0.0592], ["B", "4c", 0.0335, 0.25, 0.8137], ["N", "4c", 0.0778, 0.25, 0.1277]], "relaxed_in": "r²SCAN+rVV10", "starting_structure": "a measured one from the Crystallography Open Database"}, "ground_state": {"method": "r²SCAN+rVV10", "program": "dft", "energy_above_hull_meV_per_atom": 132, "magnetic_order": "none"}, "notes_on_the_results": {"notes": ["Every transition is moved up by 0.98 eV, which makes the least direct gap 7.76 eV, as in HSE06. The band gap in HSE06 is 7.72 eV, and without phonons nothing is absorbed between the two.", "The transition across r²SCAN+rVV10's least direct gap, at Γ, is forbidden or nearly so: its Kane energy 2|p|²/m is under 0.01 eV. The first transition at that point whose mean Kane energy is 1 eV or more lies 0.61 eV higher.", "Some polarisation reaches 1 per μm at 7.81 eV, and at 8.18 eV all of them do, a spread of 0.38 eV. By axis, it is first reached at 8.18 eV along a, 7.81 eV along b and 8.18 eV along c.", "Up to 15 eV, the mean ε₂, smoothed by 0.1 eV, has peaks of 2.8 at 9.4 eV, 2.8 at 10.3 eV, 3.2 at 11.8 eV and 3.2 at 13.3 eV.", "The remaining notes are on the crystal's structure and ground state.", "Its volume ends 7% smaller than in the measured structure from which it began. The calculation leaves out thermal and zero-point expansion."]}, "run_times": {"this_property": ["HSE06 single point with band energies (44 atoms, 18 k-points, bands at 7 k-points): 16 s on 16 vCPUs (AMD EPYC).", "r²SCAN+rVV10 single point with independent-particle optics (44 atoms, 60 k-points, 30-point k-mesh for the optics, 142 bands, k·p interpolation between the k-points): 23 s on 16 vCPUs (AMD EPYC).", "r²SCAN+rVV10 single point with independent-particle optics (44 atoms, 60 k-points, 1 k-point for the optics, 74 empty bands): 11 s on 16 vCPUs (AMD EPYC).", "Together these used 13 vCPU-minutes."]}}